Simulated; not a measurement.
{"formula": "CdPH", "space_group": "Ama2", "property": "refractive index and optical absorption", "method": {"name": "r²SCAN by independent particles, moved to HSE06's gap, without excitons, local fields, phonons or spin–orbit coupling", "program": "dft", "known_error": "In our tests on 54 crystals with direct gaps over 1.2 eV, it missed the refractive index measured below the gap by 3% on average, while Abbe numbers were about a quarter too high, and absorption near the edge was often only half the measured."}, "caution": "Some of these results are doubtful; see the notes after them.", "values": {"refractive_index_at_long_wavelengths": 2.87, "electronic_permittivity": 8.25, "refractive_index_at_589_nm": 3.35, "refractive_index_at_589_nm_by_polarisation": {"along a": 3.38, "along b": 3.33, "along c": 3.34}, "birefringence_at_long_wavelengths": 0.178, "birefringence_at_589_nm": 0.048, "abbe_number": null, "onset_of_direct_absorption_at_1_per_μm_eV": 1.48, "onset_above_band_gap_eV": 0.69, "onset_of_direct_absorption_at_10_per_μm_eV": 2.33, "direct_absorption_at_589_nm_per_μm": 6.4, "efficiency_of_an_ideal_solar_cell_0.5_μm_thick_by_direct_absorption_percent": 13.0}, "structure": {"cell": {"a": 6.6, "b": 5.774, "c": 5.815}, "sites": [["Cd", "4a", 0, 0, 0], ["P", "4b", 0.25, 0.2201, 0.2909], ["H", "4b", 0.25, 0.0458, 0.4631]], "relaxed_in": "r²SCAN", "starting_structure": "a calculated one from the Alexandria database"}, "ground_state": {"method": "r²SCAN", "program": "dft", "energy_above_hull_meV_per_atom": 20, "magnetic_order": "none"}, "notes_on_the_results": {"notes": ["Every transition is moved up by 0.35 eV, which makes the least direct gap 1.44 eV, as in HSE06. The band gap in HSE06 is 0.79 eV, and without phonons nothing is absorbed between the two.", "The transition across r²SCAN's least direct gap, at Γ, is allowed: its Kane energy 2|p|²/m is 2.93 eV, as a mean over polarisations (8.8 along a, 0.00 along b and 0.00 along c).", "Some polarisation reaches 1 per μm at 1.44 eV, and at 1.75 eV all of them do, a spread of 0.31 eV. By axis, it is first reached at 1.44 eV along a, 1.75 eV along b and 1.75 eV along c.", "Up to 8 eV, the mean ε₂, smoothed by 0.1 eV, has peaks of 12 at 3.8 eV and 7.0 at 6.8 eV.", "Light of 589 nm lies above the direct gap, so the index there is the real part of a complex one, which we haven't tested and which can change fast with the wavelength. The mean index rises by 0.2798 from 656 to 486 nm, for an Abbe number of 8.4, which doesn't count, since the crystal absorbs at or near those wavelengths.", "Sunlight (AM1.5G) offers 55.2 mA/cm² above the band gap of 0.79 eV, of which a film 500 nm thick on a mirror, with no reflection at its front, absorbs 28.9 by direct transitions. With only the radiative loss of a perfect absorber with that gap, a film's efficiency would be 13.0%. With so indirect a gap a real film also absorbs with a phonon's help, as silicon does, and could be far more efficient.", "The onsets share the error of HSE06's gap. In our tests on 27 semiconductors to which it gave under 1 eV, HSE06 missed the measured gap by 0.2 eV on average.", "The remaining notes are on the crystal's structure and ground state.", "In r²SCAN, a gap as narrow as this crystal's is often half the real one, or less."]}, "run_times": {"this_property": ["HSE06 single point (6 atoms, 128 k-points): 14 s on 16 vCPUs (Intel Xeon).", "r²SCAN single point with independent-particle optics (6 atoms, 300 k-points, 75-point k-mesh for the optics, 49 bands, k·p interpolation between the k-points): 19 s on 4 vCPUs (Intel Xeon).", "r²SCAN single point with independent-particle optics (6 atoms, 300 k-points, 1 k-point for the optics, 9 empty bands): 20 s on 4 vCPUs (Intel Xeon).", "Together these used 6.3 vCPU-minutes."]}}